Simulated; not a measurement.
{"material": "amorphous SnO₂ on Si", "family": "amorphous insulators on silicon, germanium and other cubic channels", "design": {"channel": "Si", "host": "Sn", "guest": null, "share": 0.5, "nitrogen": 0}, "what": "one periodic stack of amorphous SnO₂ and Si(001), with two interfaces", "formula": "Sn40O96Si88", "method": "A stack is periodic, with two abrupt interfaces on Si(001), and has no native oxide, interlayer, hydrogen or fixed charge. The insulator has just enough extra anions to take the electrons of the faces' cut bonds. The insulator was melted and quenched between the faces by the learned potential PET-MAD, with every mass set to 25 u, under restraints that keep the channel whole, its back bonds free of anions, the anions apart and the film unpolarised. Then r²SCAN relaxed it for up to about eight steps at one k-point, with the channel's inner planes held, and lined up the two sides by the potentials at their atoms. The insulator's edges are medians over 6 cells of the glass alone, which PET-MAD quenched and r²SCAN relaxed. They are from PBE0 with 1/ε∞ of exact exchange, in one snapshot of PET-MAD's zero-point and 300 K vibrations. The channel's edges are HSE06's at r²SCAN's lattice, with the valence edge raised as spin–orbit coupling raises r²SCAN's. The code is our DFT code, but for the channel's lattice and spin–orbit shift and the glass's ε∞, which are VASP's.", "check_against_measurements": {"summary": "This method failed its check, against internal photoemission from one group on 12 channels and photoemission from seven groups on silicon. Between channels, a change in the insulator's conduction edge over the channel's valence edge was 0.68 eV off (root mean square), where 0.5 was allowed and predicting no change gives 0.70. A change of insulator was 0.69 eV off for electrons, against 0.64, and 0.87 for holes, against 0.92. Without silica, both were about twice as far off as predicting no change. Against internal photoemission, the conduction edges of insulators other than silica lay 0.5 eV too low on silicon, on average, and 0.5 eV too high on germanium. Barriers for holes were 0.7 eV too high on average, and Al₂O₃'s and HfO₂'s on silicon 0.9 to 2.3 eV too high. Nine of the alloy channels weren't compared, SiGe among them. The channel's gap, which the barrier for electrons subtracts, is unchecked, as are the density, the permittivity and the bonds.", "properties": {}}, "caveats": ["The potential feels no long-range field, and it sets where the ions near the interface end up, and so the interface's dipole. Melting eight pairs again in r²SCAN moved their mean barriers by up to 0.7 eV, and the standard errors leave that out.", "A stack has a gap if r²SCAN gives it over 0.3 eV at its one k-point. The others are averaged in, and the mean is unsound if they are the majority.", "By our own rule, a cell is partly crystallised if its cations' strongest Bragg peak is over half a perfect crystal's. Glassy ones have 0.15 to 0.4 of it, and some lie between.", "The hybrid's gaps of these glasses can miss those of real films by about 2 eV either way. Silica's is 9.9 eV against a measured 8.9 (Afanas'ev and Stesmans, 2000)."], "this_stack": {"electron_barrier_ev": -1.557, "hole_barrier_ev": 3.329, "r2scan_gap_at_one_k_point_ev": 0.408}, "mean_of_all_stacks": {"electron_barrier_ev": null, "hole_barrier_ev": null, "percent_with_a_gap": 20.0}, "partly_crystallised": false, "strongest_bragg_peak_of_the_cations": 0.26, "mean_atom_of_the_channel_faces": {"bonds_to_insulator_anions": 2.25, "bonds_to_insulator_cations": 0.0, "bonds_along_the_face": 0.0, "share_with_under_four_bonds": 0.0}, "largest_force_left_ev_angstrom": 0.13, "quench_ps": 14.1, "structure_from_learned_potential": {"lattice_angstrom": [[10.88, 0.0, 0.0], [0.0, 10.88, 0.0], [0.0, 0.0, 31.379]], "sites_fractional": [["Si", 0.9765, 0.9805, 0.4347], ["Si", 0.3015, 0.2478, 0.4398], ["Si", 0.9729, 0.4892, 0.4339], ["Si", 0.2808, 0.7816, 0.4373], ["Si", 0.4937, 0.986, 0.4336], ["Si", 0.7977, 0.2514, 0.4435], ["Si", 0.4616, 0.4972, 0.4312], ["Si", 0.776, 0.7671, 0.4319], ["Si", 0.1081, 0.3803, 0.3897], ["Si", 0.3876, 0.1214, 0.3886], ["Si", 0.1294, 0.8789, 0.3943], ["Si", 0.3648, 0.638, 0.3879], ["Si", 0.6096, 0.3889, 0.3916], ["Si", 0.8773, 0.1228, 0.3903], ["Si", 0.6293, 0.873, 0.3907], ["Si", 0.8761, 0.6277, 0.3879], ["Si", 0.9968, 0.2482, 0.3455], ["Si", 0.2496, 0.0025, 0.348], ["Si", 0.0073, 0.7529, 0.3478], ["Si", 0.2466, 0.5007, 0.3472], ["Si", 0.5027, 0.2526, 0.3457], ["Si", 0.7482, 0.0015, 0.3472], ["Si", 0.5027, 0.7513, 0.3466], ["Si", 0.749, 0.5012, 0.3472], ["Si", 0.125, 0.125, 0.3034], ["Si", 0.375, 0.375, 0.3034], ["Si", 0.125, 0.625, 0.3034], ["Si", 0.375, 0.875, 0.3034], ["Si", 0.625, 0.125, 0.3034], ["Si", 0.875, 0.375, 0.3034], ["Si", 0.625, 0.625, 0.3034], ["Si", 0.875, 0.875, 0.3034], ["Si", 0.0, 0.0, 0.26], ["Si", 0.25, 0.25, 0.26], ["Si", 0.0, 0.5, 0.26], ["Si", 0.25, 0.75, 0.26], ["Si", 0.5, 0.0, 0.26], ["Si", 0.75, 0.25, 0.26], ["Si", 0.5, 0.5, 0.26], ["Si", 0.75, 0.75, 0.26], ["Si", 0.125, 0.375, 0.2167], ["Si", 0.375, 0.125, 0.2167], ["Si", 0.125, 0.875, 0.2167], ["Si", 0.375, 0.625, 0.2167], ["Si", 0.625, 0.375, 0.2167], ["Si", 0.875, 0.125, 0.2167], ["Si", 0.625, 0.875, 0.2167], ["Si", 0.875, 0.625, 0.2167], ["Si", 0.0, 0.25, 0.1734], ["Si", 0.25, 0.0, 0.1734], ["Si", 0.0, 0.75, 0.1734], ["Si", 0.25, 0.5, 0.1734], ["Si", 0.5, 0.25, 0.1734], ["Si", 0.75, 0.0, 0.1734], ["Si", 0.5, 0.75, 0.1734], ["Si", 0.75, 0.5, 0.1734], ["Si", 0.125, 0.125, 0.13], ["Si", 0.375, 0.375, 0.13], ["Si", 0.125, 0.625, 0.13], ["Si", 0.375, 0.875, 0.13], ["Si", 0.625, 0.125, 0.13], ["Si", 0.875, 0.375, 0.13], ["Si", 0.625, 0.625, 0.13], ["Si", 0.875, 0.875, 0.13], ["Si", 0.9986, 0.9977, 0.0868], ["Si", 0.2516, 0.2466, 0.0873], ["Si", 0.0015, 0.4989, 0.0839], ["Si", 0.2472, 0.7524, 0.0858], ["Si", 0.5051, 0.9979, 0.0838], ["Si", 0.7455, 0.2517, 0.0846], ["Si", 0.5036, 0.4917, 0.0858], ["Si", 0.7559, 0.751, 0.0857], ["Si", 0.1242, 0.3618, 0.0423], ["Si", 0.3647, 0.1158, 0.0426], ["Si", 0.1184, 0.8734, 0.0413], ["Si", 0.3826, 0.6282, 0.0459], ["Si", 0.6213, 0.3697, 0.0364], ["Si", 0.8672, 0.1164, 0.0452], ["Si", 0.6553, 0.8916, 0.04], ["Si", 0.8757, 0.6252, 0.0401], ["Si", 0.0039, 0.2245, 0.0012], ["Si", 0.2104, 0.0231, 0.9964], ["Si", 0.9926, 0.7571, 0.9941], ["Si", 0.2578, 0.4346, 0.9872], ["Si", 0.4735, 0.2428, 0.9968], ["Si", 0.7617, 0.9218, 0.9683], ["Si", 0.528, 0.7409, 0.0083], ["Si", 0.7237, 0.5314, 0.9957], ["Sn", 0.9614, 0.9031, 0.8239], ["Sn", 0.6135, 0.4465, 0.8792], ["O", 0.4435, 0.4776, 0.8977], ["O", 0.9348, 0.33, 0.5465], ["O", 0.9374, 0.8246, 0.629], ["O", 0.0945, 0.2226, 0.8086], ["Sn", 0.657, 0.007, 0.8023], ["Sn", 0.1619, 0.8883, 0.7215], ["O", 0.7894, 0.4284, 0.8547], ["Sn", 0.1311, 0.5946, 0.9063], ["Sn", 0.8781, 0.3914, 0.9149], ["O", 0.9627, 0.5514, 0.8892], ["Sn", 0.0393, 0.9944, 0.6292], ["Sn", 0.2822, 0.5157, 0.6095], ["O", 0.7495, 0.0711, 0.6654], ["O", 0.4337, 0.493, 0.7436], ["O", 0.3004, 0.178, 0.4844], ["O", 0.0227, 0.0516, 0.4778], ["O", 0.8329, 0.8001, 0.8575], ["Sn", 0.0852, 0.1311, 0.8665], ["O", 0.3495, 0.328, 0.8167], ["O", 0.7615, 0.6331, 0.7808], ["Sn", 0.2192, 0.7972, 0.6038], ["Sn", 0.561, 0.4109, 0.5767], ["Sn", 0.1007, 0.1499, 0.7514], ["O", 0.6385, 0.8286, 0.6247], ["O", 0.3681, 0.3363, 0.9759], ["O", 0.6627, 0.2988, 0.4304], ["Sn", 0.3846, 0.837, 0.8196], ["O", 0.3882, 0.8845, 0.4474], ["Sn", 0.6017, 0.8508, 0.6889], ["Sn", 0.5065, 0.3728, 0.6959], ["O", 0.9149, 0.0846, 0.8396], ["O", 0.2661, 0.6622, 0.6507], ["O", 0.8745, 0.8742, 0.4467], ["O", 0.2374, 0.7186, 0.4805], ["O", 0.95, 0.3138, 0.9656], ["O", 0.7816, 0.8375, 0.7032], ["O", 0.1354, 0.2066, 0.5509], ["Sn", 0.333, 0.8321, 0.9268], ["O", 0.4343, 0.6456, 0.8048], ["Sn", 0.3204, 0.2093, 0.5463], ["O", 0.1807, 0.8976, 0.6573], ["O", 0.4352, 0.5419, 0.5766], ["O", 0.5167, 0.2478, 0.8721], ["O", 0.3874, 0.8105, 0.5873], ["Sn", 0.8303, 0.0255, 0.722], ["Sn", 0.6491, 0.8143, 0.8773], ["O", 0.922, 0.5424, 0.7034], ["O", 0.6763, 0.5334, 0.5515], ["O", 0.3512, 0.4535, 0.6697], ["O", 0.4615, 0.9588, 0.6766], ["Sn", 0.3211, 0.3467, 0.8861], ["O", 0.245, 0.7223, 0.8886], ["O", 0.4623, 0.8436, 0.8834], ["O", 0.6759, 0.8361, 0.9391], ["Sn", 0.905, 0.7209, 0.6809], ["O", 0.5254, 0.2487, 0.7421], ["O", 0.9113, 0.181, 0.7489], ["O", 0.13, 0.4199, 0.6316], ["O", 0.5807, 0.826, 0.5282], ["O", 0.2569, 0.0568, 0.7283], ["O", 0.6826, 0.2677, 0.5697], ["O", 0.663, 0.4581, 0.718], ["O", 0.8214, 0.9415, 0.7803], ["Sn", 0.3401, 0.63, 0.7093], ["O", 0.5754, 0.4381, 0.8129], ["O", 0.1773, 0.6354, 0.573], ["O", 0.7055, 0.3102, 0.9171], ["O", 0.6677, 0.6278, 0.8699], ["Sn", 0.6373, 0.1419, 0.9122], ["O", 0.7761, 0.5129, 0.9479], ["O", 0.7061, 0.1957, 0.8059], ["O", 0.2033, 0.552, 0.7546], ["Sn", 0.7603, 0.1605, 0.6131], ["O", 0.0476, 0.735, 0.72], ["O", 0.973, 0.2834, 0.8755], ["O", 0.1179, 0.9275, 0.5766], ["O", 0.4915, 0.5602, 0.4766], ["O", 0.6553, 0.0094, 0.868], ["Sn", 0.7946, 0.7537, 0.5881], ["O", 0.0787, 0.6896, 0.9591], ["Sn", 0.5241, 0.2584, 0.807], ["Sn", 0.8916, 0.2651, 0.8134], ["Sn", 0.4467, 0.0824, 0.7244], ["Sn", 0.5995, 0.6546, 0.514], ["O", 0.678, 0.032, 0.5705], ["Sn", 0.1961, 0.5534, 0.5078], ["Sn", 0.3162, 0.5042, 0.8034], ["O", 0.925, 0.1062, 0.5869], ["O", 0.6114, 0.6299, 0.9882], ["Sn", 0.8432, 0.6118, 0.8393], ["O", 0.5872, 0.8368, 0.8129], ["O", 0.6137, 0.3912, 0.6406], ["O", 0.3259, 0.318, 0.5992], ["O", 0.9946, 0.6964, 0.8084], ["O", 0.3147, 0.5644, 0.0032], ["O", 0.307, 0.7898, 0.7362], ["O", 0.2111, 0.4871, 0.8562], ["Sn", 0.6047, 0.1491, 0.524], ["O", 0.565, 0.0601, 0.4708], ["O", 0.8976, 0.8592, 0.9732], ["Sn", 0.0181, 0.5743, 0.7599], ["O", 0.1019, 0.9483, 0.8638], ["O", 0.8645, 0.3145, 0.6378], ["O", 0.7259, 0.6836, 0.47], ["O", 0.3696, 0.3813, 0.4406], ["O", 0.1059, 0.126, 0.983], ["O", 0.0347, 0.5592, 0.4728], ["Sn", 0.9677, 0.1637, 0.5223], ["Sn", 0.592, 0.5854, 0.7702], ["O", 0.6331, 0.0023, 0.7345], ["O", 0.5164, 0.1525, 0.9586], ["O", 0.5341, 0.6909, 0.7134], ["O", 0.1622, 0.2785, 0.4243], ["O", 0.0743, 0.9639, 0.7721], ["O", 0.8865, 0.3706, 0.4489], ["O", 0.2363, 0.1924, 0.8943], ["O", 0.7655, 0.0599, 0.9495], ["O", 0.7874, 0.1815, 0.4909], ["O", 0.4853, 0.3004, 0.5287], ["O", 0.9418, 0.4407, 0.793], ["O", 0.4338, 0.8053, 0.9759], ["O", 0.2023, 0.4489, 0.9383], ["O", 0.1146, 0.1701, 0.6363], ["Sn", 0.0259, 0.3, 0.6002], ["O", 0.4118, 0.2139, 0.675], ["Sn", 0.5274, 0.9145, 0.5808], ["O", 0.9992, 0.005, 0.6937], ["Sn", 0.782, 0.4556, 0.6695], ["O", 0.2481, 0.9731, 0.9493], ["O", 0.1577, 0.2947, 0.7185], ["Sn", 0.243, 0.2817, 0.6638], ["O", 0.4462, 0.0733, 0.5562], ["O", 0.4765, 0.0758, 0.793], ["O", 0.7971, 0.6197, 0.6394]]}, "structure_after_r2scan": {"lattice_angstrom": [[10.88, 0.0, 0.0], [0.0, 10.88, 0.0], [0.0, 0.0, 31.379]], "sites_fractional": [["Si", 0.9765, 0.9824, 0.4344], ["Si", 0.302, 0.2479, 0.4402], ["Si", 0.976, 0.4878, 0.4347], ["Si", 0.2812, 0.7823, 0.4373], ["Si", 0.4926, 0.9854, 0.4338], ["Si", 0.799, 0.2531, 0.444], ["Si", 0.4632, 0.4945, 0.4311], ["Si", 0.7793, 0.7695, 0.4315], ["Si", 0.1096, 0.3791, 0.3906], ["Si", 0.3872, 0.1218, 0.3888], ["Si", 0.1295, 0.8792, 0.3947], ["Si", 0.3658, 0.6373, 0.3888], ["Si", 0.6106, 0.3876, 0.3916], ["Si", 0.8769, 0.1245, 0.3902], ["Si", 0.6286, 0.8724, 0.3916], ["Si", 0.8774, 0.6264, 0.3889], ["Si", 0.9983, 0.2492, 0.3457], ["Si", 0.2496, 0.0022, 0.348], ["Si", 0.0072, 0.7523, 0.3479], ["Si", 0.2463, 0.4992, 0.3477], ["Si", 0.5033, 0.2525, 0.3459], ["Si", 0.7476, 0.001, 0.3474], ["Si", 0.5028, 0.7509, 0.3467], ["Si", 0.7491, 0.5004, 0.3476], ["Si", 0.125, 0.125, 0.3034], ["Si", 0.375, 0.375, 0.3034], ["Si", 0.125, 0.625, 0.3034], ["Si", 0.375, 0.875, 0.3034], ["Si", 0.625, 0.125, 0.3034], ["Si", 0.875, 0.375, 0.3034], ["Si", 0.625, 0.625, 0.3034], ["Si", 0.875, 0.875, 0.3034], ["Si", 0.0, 0.0, 0.26], ["Si", 0.25, 0.25, 0.26], ["Si", 0.0, 0.5, 0.26], ["Si", 0.25, 0.75, 0.26], ["Si", 0.5, 0.0, 0.26], ["Si", 0.75, 0.25, 0.26], ["Si", 0.5, 0.5, 0.26], ["Si", 0.75, 0.75, 0.26], ["Si", 0.125, 0.375, 0.2167], ["Si", 0.375, 0.125, 0.2167], ["Si", 0.125, 0.875, 0.2167], ["Si", 0.375, 0.625, 0.2167], ["Si", 0.625, 0.375, 0.2167], ["Si", 0.875, 0.125, 0.2167], ["Si", 0.625, 0.875, 0.2167], ["Si", 0.875, 0.625, 0.2167], ["Si", 0.0, 0.25, 0.1734], ["Si", 0.25, 0.0, 0.1734], ["Si", 0.0, 0.75, 0.1734], ["Si", 0.25, 0.5, 0.1734], ["Si", 0.5, 0.25, 0.1734], ["Si", 0.75, 0.0, 0.1734], ["Si", 0.5, 0.75, 0.1734], ["Si", 0.75, 0.5, 0.1734], ["Si", 0.125, 0.125, 0.13], ["Si", 0.375, 0.375, 0.13], ["Si", 0.125, 0.625, 0.13], ["Si", 0.375, 0.875, 0.13], ["Si", 0.625, 0.125, 0.13], ["Si", 0.875, 0.375, 0.13], ["Si", 0.625, 0.625, 0.13], ["Si", 0.875, 0.875, 0.13], ["Si", 0.9999, 0.9962, 0.087], ["Si", 0.2505, 0.2471, 0.0878], ["Si", 0.9986, 0.501, 0.0844], ["Si", 0.2472, 0.754, 0.0871], ["Si", 0.5038, 0.9983, 0.0848], ["Si", 0.743, 0.2535, 0.0852], ["Si", 0.504, 0.4928, 0.0867], ["Si", 0.7562, 0.7493, 0.0853], ["Si", 0.1212, 0.3645, 0.0444], ["Si", 0.3662, 0.1168, 0.0439], ["Si", 0.1224, 0.8749, 0.0416], ["Si", 0.3828, 0.6313, 0.0489], ["Si", 0.6213, 0.3723, 0.0371], ["Si", 0.8719, 0.1238, 0.0471], ["Si", 0.6514, 0.8916, 0.0416], ["Si", 0.876, 0.6246, 0.0383], ["Si", 0.0056, 0.2291, 0.0017], ["Si", 0.2141, 0.0274, 0.9985], ["Si", 0.9943, 0.7627, 0.9957], ["Si", 0.2556, 0.4378, 0.9905], ["Si", 0.4738, 0.2473, 1.0], ["Si", 0.7596, 0.9274, 0.9724], ["Si", 0.5256, 0.7408, 0.0091], ["Si", 0.7205, 0.53, 0.9954], ["Sn", 0.971, 0.9075, 0.8236], ["Sn", 0.6271, 0.4645, 0.8832], ["O", 0.459, 0.4682, 0.9051], ["O", 0.9373, 0.3303, 0.5469], ["O", 0.9411, 0.8319, 0.6287], ["O", 0.1047, 0.2205, 0.8065], ["Sn", 0.6667, 0.0122, 0.8028], ["Sn", 0.1717, 0.8874, 0.7225], ["O", 0.7983, 0.4493, 0.8568], ["Sn", 0.14, 0.5986, 0.9089], ["Sn", 0.8849, 0.3939, 0.9135], ["O", 0.9697, 0.5593, 0.8934], ["Sn", 0.0484, 0.9959, 0.6286], ["Sn", 0.286, 0.5151, 0.6083], ["O", 0.7439, 0.0795, 0.6666], ["O", 0.4379, 0.4944, 0.7457], ["O", 0.3052, 0.1753, 0.4846], ["O", 0.0272, 0.0482, 0.4784], ["O", 0.842, 0.8109, 0.8599], ["Sn", 0.0938, 0.1368, 0.865], ["O", 0.3577, 0.3339, 0.8179], ["O", 0.7664, 0.636, 0.7841], ["Sn", 0.2306, 0.7973, 0.605], ["Sn", 0.5661, 0.4108, 0.5768], ["Sn", 0.1052, 0.1494, 0.7484], ["O", 0.6502, 0.8346, 0.6236], ["O", 0.3671, 0.341, 0.9813], ["O", 0.6635, 0.3036, 0.4324], ["Sn", 0.3973, 0.8397, 0.8188], ["O", 0.3875, 0.8855, 0.449], ["Sn", 0.6066, 0.8486, 0.687], ["Sn", 0.5141, 0.3739, 0.6963], ["O", 0.9235, 0.0874, 0.8401], ["O", 0.2639, 0.6582, 0.6515], ["O", 0.8747, 0.8775, 0.4479], ["O", 0.2407, 0.7192, 0.4814], ["O", 0.9488, 0.3158, 0.9656], ["O", 0.786, 0.8381, 0.7031], ["O", 0.1411, 0.2095, 0.551], ["Sn", 0.3362, 0.8438, 0.9265], ["O", 0.4438, 0.6467, 0.8079], ["Sn", 0.3261, 0.2092, 0.5457], ["O", 0.1832, 0.8956, 0.6589], ["O", 0.4438, 0.5444, 0.58], ["O", 0.5051, 0.232, 0.8736], ["O", 0.4048, 0.8203, 0.6035], ["Sn", 0.8329, 0.0271, 0.7207], ["Sn", 0.6557, 0.8271, 0.8794], ["O", 0.925, 0.5468, 0.7043], ["O", 0.6805, 0.5341, 0.5522], ["O", 0.3588, 0.4546, 0.6706], ["O", 0.4636, 0.9551, 0.682], ["Sn", 0.3379, 0.3438, 0.8855], ["O", 0.253, 0.7263, 0.8906], ["O", 0.4674, 0.8593, 0.8844], ["O", 0.6794, 0.8399, 0.9416], ["Sn", 0.9125, 0.7236, 0.6799], ["O", 0.5303, 0.2543, 0.7444], ["O", 0.9158, 0.1822, 0.7489], ["O", 0.1363, 0.4196, 0.6311], ["O", 0.5665, 0.8158, 0.5278], ["O", 0.2657, 0.0556, 0.7304], ["O", 0.6834, 0.2648, 0.5708], ["O", 0.6682, 0.4626, 0.7192], ["O", 0.8301, 0.9453, 0.7806], ["Sn", 0.3457, 0.6277, 0.7086], ["O", 0.583, 0.4412, 0.8177], ["O", 0.1884, 0.6397, 0.5724], ["O", 0.7153, 0.3046, 0.9096], ["O", 0.6718, 0.6437, 0.873], ["Sn", 0.6351, 0.1446, 0.9137], ["O", 0.7602, 0.5043, 0.9458], ["O", 0.7142, 0.2008, 0.8079], ["O", 0.2052, 0.553, 0.7556], ["Sn", 0.7684, 0.1558, 0.6118], ["O", 0.0484, 0.7419, 0.7218], ["O", 0.9798, 0.2893, 0.8733], ["O", 0.1363, 0.9309, 0.5778], ["O", 0.4953, 0.5549, 0.4773], ["O", 0.6683, 0.016, 0.8694], ["Sn", 0.802, 0.7545, 0.5867], ["O", 0.0823, 0.7016, 0.9598], ["Sn", 0.5324, 0.262, 0.8094], ["Sn", 0.9015, 0.2644, 0.811], ["Sn", 0.4556, 0.0857, 0.7264], ["Sn", 0.6076, 0.65, 0.512], ["O", 0.6845, 0.0298, 0.5681], ["Sn", 0.199, 0.5545, 0.5065], ["Sn", 0.3198, 0.509, 0.8036], ["O", 0.933, 0.1024, 0.5861], ["O", 0.6094, 0.6304, 0.9894], ["Sn", 0.8499, 0.626, 0.8421], ["O", 0.5965, 0.8432, 0.8151], ["O", 0.6176, 0.3951, 0.6411], ["O", 0.3346, 0.3164, 0.5997], ["O", 0.002, 0.6984, 0.8105], ["O", 0.3087, 0.567, 0.0084], ["O", 0.3105, 0.7827, 0.7387], ["O", 0.2276, 0.492, 0.8597], ["Sn", 0.6099, 0.1511, 0.5228], ["O", 0.5665, 0.054, 0.472], ["O", 0.8975, 0.8687, 0.9778], ["Sn", 0.0196, 0.5769, 0.7604], ["O", 0.1117, 0.9537, 0.864], ["O", 0.8723, 0.3099, 0.6373], ["O", 0.7376, 0.687, 0.4717], ["O", 0.3689, 0.3819, 0.4431], ["O", 0.1085, 0.1299, 0.9857], ["O", 0.0354, 0.5567, 0.4749], ["Sn", 0.9745, 0.1692, 0.5201], ["Sn", 0.5994, 0.5825, 0.7706], ["O", 0.641, 0.0071, 0.7362], ["O", 0.5176, 0.161, 0.9609], ["O", 0.5384, 0.6914, 0.7135], ["O", 0.1608, 0.2806, 0.4274], ["O", 0.0814, 0.9647, 0.7722], ["O", 0.8909, 0.369, 0.4517], ["O", 0.235, 0.2027, 0.8968], ["O", 0.7601, 0.0661, 0.954], ["O", 0.7879, 0.1816, 0.4913], ["O", 0.4896, 0.3013, 0.5287], ["O", 0.949, 0.4371, 0.7921], ["O", 0.4292, 0.7994, 0.9761], ["O", 0.2014, 0.455, 0.9423], ["O", 0.1229, 0.1699, 0.6363], ["Sn", 0.0313, 0.2986, 0.5997], ["O", 0.4198, 0.2136, 0.6768], ["Sn", 0.5343, 0.9151, 0.5788], ["O", 0.0035, 0.0137, 0.6935], ["Sn", 0.7889, 0.4557, 0.6687], ["O", 0.2564, 0.9841, 0.9511], ["O", 0.167, 0.2941, 0.7173], ["Sn", 0.2523, 0.2819, 0.6623], ["O", 0.4513, 0.0741, 0.5572], ["O", 0.485, 0.0787, 0.7948], ["O", 0.806, 0.623, 0.6383]]}, "definitions": "The barrier for holes is the channel's valence edge less the insulator's, and that for electrons is the insulator's conduction edge less the channel's. By our own rule, the glass's valence edge passes over one filled level for every 20 anions, which in oxides usually puts it 0.2 to 0.7 eV under the highest, and with nitrogen can put it further. Its conduction edge passes over up to as many empty levels that are spread over fewer than ten atoms.", "notes_on_the_results": {"why_null": "Most of this design's stacks have no gap, so charge can cross their interfaces and pin the line-up. The mean barriers are left null, as are those of each stack with no gap."}, "run_times": ["r²SCAN and HSE06 on the channel's crystal in our DFT code (8 atoms): 26 s on 16 vCPUs (Intel Xeon).", "melt, quench and vibrations of the glass with PET-MAD, 6 runs (111 atoms): 838 to 2,584 s each on 4 vCPUs (AMD EPYC, Intel Xeon).", "r²SCAN relaxation of the glass in our DFT code, 6 runs (111 atoms): 96 to 337 s each on 16 vCPUs (AMD EPYC).", "levels of the glass in our DFT code, once with HSE06 and twice with dielectric-dependent PBE0, 6 runs (111 atoms): 281 to 1,157 s each on 16 vCPUs (AMD EPYC, Intel Xeon).", "melt and quench of the insulator on the channel with PET-MAD, 10 runs (224 atoms): 994 to 1,898 s each on 16 vCPUs (AMD EPYC, Intel Xeon).", "r²SCAN relaxation of the stack in our DFT code, 10 runs (224 atoms): 106 to 267 s each on 16 vCPUs (AMD EPYC, Intel Xeon)."]}